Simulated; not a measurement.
{"formula": "Ca3Pt4As4", "space_group": "Pmmm", "property": "electric field gradients and quadrupole couplings", "method": {"name": "r²SCAN", "program": "dft", "known_error": "In our tests on 74 crystals, 83 quadrupole couplings of various elements lay typically 10% from the measured ones, and within 25% four times in five, though small ones can be far off."}, "notes": ["The gradients are for atoms at rest. Vzz is the tensor's principal value of largest size. A coupling is the size of eQVzz/h, for the isotope's tabulated quadrupole moment Q (Stone, IAEA, INDC(NDS)-0833, 2021). A site's number counts its element's sites in the structure's order.", "Spin–orbit coupling is left out, which can move the gradients at and beside Pt. In our tests it moved some heavy elements' by next to nothing, and Bi's in Bi₂Se₃ by over half."], "caution": "Some of these results are doubtful; see the notes after them.", "structure": {"cell": {"a": 4.114, "b": 4.268, "c": 12.557}, "sites": [["Ca", "1a", 0, 0, 0], ["Ca", "2r", 0, 0.5, 0.2991], ["Pt", "1c", 0, 0, 0.5], ["Pt", "1h", 0.5, 0.5, 0.5], ["Pt", "2s", 0.5, 0, 0.1878], ["As", "2s", 0.5, 0, 0.3794], ["As", "2t", 0.5, 0.5, 0.0999]], "relaxed_in": "r²SCAN", "starting_structure": "a calculated one from the Open Quantum Materials Database"}, "values": {"sites": {"Ca1": {"Vzz_1e21_V_per_m2": 2.09, "asymmetry": 0.25, "isotope": "43Ca", "quadrupole_coupling_size_MHz": 2.06, "highest_NQR_line_MHz": 0.439}, "Ca2": {"Vzz_1e21_V_per_m2": -0.28, "asymmetry": 0.19, "isotope": "43Ca", "quadrupole_coupling_size_MHz": 0.276, "highest_NQR_line_MHz": 0.059}, "Pt1": {"Vzz_1e21_V_per_m2": null}, "Pt2": {"Vzz_1e21_V_per_m2": null}, "Pt3": {"Vzz_1e21_V_per_m2": null}, "As1": {"Vzz_1e21_V_per_m2": 3.15, "asymmetry": 0.98, "isotope": "75As", "quadrupole_coupling_size_MHz": 23.7, "highest_NQR_line_MHz": 13.6}, "As2": {"Vzz_1e21_V_per_m2": 17.5, "asymmetry": 0.12, "Vzz_axis": "along c (towards a neighbouring As)", "isotope": "75As", "quadrupole_coupling_size_MHz": 131, "highest_NQR_line_MHz": 65.8}}}, "ground_state": {"method": "r²SCAN", "program": "dft", "energy_above_hull_meV_per_atom": 52, "magnetic_order": "none"}, "notes_on_the_results": {"notes": ["In 10²¹ V/m², Vzz comes out as +2.72 (asymmetry 0.35) at Pt1, +6.8 (asymmetry 0.75) at Pt2 and +33.9 (asymmetry 0.07) at Pt3. That isn't given as a value, since it's what is left of large parts that cancel, on which our codes have disagreed.", "By Löwdin's projections, As1's p orbital along the axis of Vzz holds 1.25 electrons, and the two across it 1.25 each on average; As2's p orbital along the axis of Vzz holds 1.04 electrons, and the two across it 1.37 each on average. These counts move charge from anions to cations, so they compare only between sites with like neighbours, and to about 0.03 electron. In our tests such counts followed large changes of a gradient, but not always those of about 10%.", "At Ca1 and Ca2, a coarser mesh of k-points may change the gradient by up to a quarter, or by 0.04 × 10²¹ V/m² where it is small.", "Where the asymmetry is near 1, Vzz's sign and axis say little."]}, "run_times": {"this_property": ["r²SCAN single point with electric field gradients (11 atoms, 864 k-points): 19 s on 16 vCPUs (AMD EPYC).", "r²SCAN single point with electric field gradients (11 atoms, 420 k-points): 40 s on 4 vCPUs (AMD EPYC).", "r²SCAN single point (11 atoms, 420 k-points): 49 s on 4 vCPUs (AMD EPYC).", "Together these used 11 vCPU-minutes."]}}